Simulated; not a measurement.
{"formula": "MoRh6Ga", "space_group": "P4/mmm", "property": "optical response and colour of a metal", "method": {"name": "r²SCAN", "program": "dft", "known_error": "In our tests on 21 metals, its reflectance near 633 nm missed the measured one by 4 percentage points in the median, but by 19 to 28 in copper, TiN and AuAl₂, and in an earlier test by 38 in VN."}, "notes": ["The spectrum is that of independent particles, without local fields or spin–orbit coupling. The free electrons' damping isn't calculated, but taken as 0.1 eV. The transitions between bands are smeared by 0.1 eV, and their lifetimes, which would smooth peaks and dips, are left out.", "A reflectance is a flat surface's at normal incidence, and the colour is that of its mirror reflection in daylight. They and ε are means over polarisations. The film is free-standing and has that mean ε, and the sunlight is AM1.5G. The sphere is far smaller than the wavelength, and a value for a range is a mean over photon energy. The dip is the lowest clear local minimum from 390 to 750 nm, and its place is only rough.", "The lowest plasmon is taken as the first energy at which ε₁ rises through zero with an ε₂ under 2, or under 5 if that zero is sharp. The strongest peak of energy loss can lie far higher. Over 8 eV ε₁ often grazes zero, so the plasmon can be many eV wide, and another zero could have counted. Its energy hasn't been tested against measurement."], "caution": "The crystal's structure or ground state is in some doubt; see the notes after the results.", "structure": {"cell": {"a": 3.822, "c": 7.618}, "sites": [["Mo", "1a", 0, 0, 0], ["Rh", "1c", 0.5, 0.5, 0], ["Rh", "1d", 0.5, 0.5, 0.5], ["Rh", "4i", 0, 0.5, 0.2461], ["Ga", "1b", 0, 0, 0.5]], "relaxed_in": "r²SCAN", "starting_structure": "a calculated one from the Alexandria database"}, "values": {"unscreened_plasma_energy_of_free_electrons_eV": 4.8, "least_unscreened_plasma_energy_over_polarisations_eV": 3.87, "polarisation_of_plasmon_and_onset": "across c", "lowest_plasmon_eV": 22.02, "interband_onset_eV": null, "reflectance_percent": {"450 nm": 72, "550 nm": 74, "633 nm": 69, "650 nm": 68}, "permittivity_at_633_nm": {"ε1": -0.95, "ε2": 57}, "dip_in_reflectance": {"wavelength_nm": 720, "reflectance_percent": 67}, "interband_ε2": {"0.5 eV": 66, "0.75 eV": 67, "1 eV": 74, "1.25 eV": 63, "1.5 eV": 59, "2 eV": 58, "3 eV": 23, "5 eV": 6.9}, "plasmonic_quality_−ε1/ε2_at_633_nm": 0.02, "colour_CIELAB": {"L*": 88, "a*": -2, "b*": 1, "C*": 2}, "sunlight_absorbed_by_an_opaque_piece_percent": 30, "daylight_through_a_10_nm_film_percent": 7, "width_of_hyperbolic_range_eV": 0.0, "absorption_of_a_small_sphere_in_water_um2_per_um3": {"400 to 700 nm": 6.5, "700 to 1350 nm": 2.3}, "mean_interband_ε2_from_800_to_2500_nm": 67}, "ground_state": {"method": "r²SCAN", "program": "dft", "energy_above_hull_meV_per_atom": 6, "magnetic_order": "none"}, "notes_on_the_results": {"notes": ["The free electrons' plasma energy is 4.80 eV (5.2 across c and 3.9 along c). The plasmon is given for light polarised across c, where the crystal conducts best. That polarisation's ε₁ first rises through zero at 0.65 eV, but with an ε₂ of 66 that is too damped to count as a plasmon. The lowest zero that is sharp, or has little loss, is the plasmon at 22.02 eV.", "Up to 8 eV, the mean ε₂ of the transitions between bands has a local peak of 82 at 0.9 eV. For light polarised across c, the ε₂ of the transitions between bands is already over 1 at 0.3 eV, the lowest energy that is looked at, so no onset is given. A clear window, in which it stays under 1 just above the plasmon, is looked for only where the plasmon lies under 5 eV.", "At 633 nm, by axis, ε is −2.5 + 56i across c and 2.1 + 60i along c.", "The absorption of a small sphere of it in water has no strong, clear peak between 0.5 and 5 eV, but rises to 66 μm² per μm³ by 5 eV. The sphere's plasmon needs ε₁ near −3.5 and a small ε₂.", "From 1.47 eV to 1.75 eV, ε₁ is negative for one polarisation and positive for another, and that is the widest of several such stretches. But to count as hyperbolic it has to be larger in size than ε₂ in both, and no such range is 0.05 eV wide. Within that stretch it comes nearest at 1.56 eV, where ε is −3.9 + 58i across c and 5.5 + 53i along c.", "The remaining notes are on the crystal's structure and ground state.", "The crystal lies 6 meV per atom above another structure of this formula, one built by analogy with a form of ScMoRh₆, in space group P4/mmm too but with its atoms arranged differently."]}, "run_times": {"this_property": ["r²SCAN single point with independent-particle optics (8 atoms, 512 k-points, 136 bands, k·p interpolation between the k-points): 97 s on 4 vCPUs (Intel Xeon)."]}}